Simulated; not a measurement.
{"formula": "TbMnSi", "space_group": "P4/nmm", "property": "magnetic ground state among collinear orders", "method": {"name": "r²SCAN", "program": "our DFT code", "known_error": "On metals of V to Ni other than oxides and halides in our tests, it told rightly whether a magnet has a net moment or is an antiferromagnet in 82 of 96, made strong magnets' net moments 14% too large on average, and gave moments to 13 of 22 that have no magnetic order. Its competing phases and elements may have used one too. Put on one zero, their energies agreed within 0.13 meV per atom in nine of ten, but about one magnetic run in fifty ended in another state."}, "notes": ["The moments are spins alone, and a site's is that within a sphere whose radius is about 0.4 of its atom's shortest bond.", "Tb is calculated as trivalent, with its 4f electrons held in the core, so their moment and levels are left out. Its PAW file is pslibrary's, regenerated with an added f projector that was set by agreement with VASP.", "r²SCAN can give a metal moments that are too large, or that the real one lacks, and can choose the wrong order.", "r²SCAN's large moments on Mn made several metals' volumes over 5% too large in our tests."], "caution": "Some of these results are doubtful; see the notes after them.", "structure": {"origin_choice": 2, "cell": {"a": 4.027, "c": 7.17}, "sites": [["Tb", "2c", 0.25, 0.25, 0.3464], ["Mn", "2a", 0.75, 0.25, 0], ["Si", "2c", 0.25, 0.25, 0.7804]], "relaxed_in": "r²SCAN", "starting_structure": "a measured one from the Crystallography Open Database"}, "values": {"magnetic_order_without_4f_moments": "antiferromagnetic", "kind_of_order_is_decided_in_this_method": true, "net_moment_without_4f_moments_μB_per_formula_unit": 0.0, "site_moments_without_4f_moments_μB": {"Mn": [3.6, -3.6]}, "list_of_orders": [{"order": "the ground state's order (spins opposed in all of the Mn–Mn pairs at 2.85 Å and none at 7.17 Å)", "energy_meV_per_magnetic_atom": -198}, {"order": "spins opposed in all of the Mn–Mn pairs at 2.85 Å and all at 7.17 Å", "energy_meV_per_magnetic_atom": -166}, {"order": "spins opposed in half of the Mn–Mn pairs at 2.85 Å and none at 7.17 Å", "energy_meV_per_magnetic_atom": -85}, {"order": "spins opposed in half of the Mn–Mn pairs at 2.85 Å and all at 7.17 Å", "energy_meV_per_magnetic_atom": -22}, {"order": "parallel spins", "energy_meV_per_magnetic_atom": 0}]}, "ground_state": {"method": "r²SCAN", "program": "our DFT code", "energy_above_hull_meV_per_atom": 0}, "notes_on_the_results": {"notes": ["By their coarse meshes of k-points, the list's energies can be several meV off.", "Spins are opposed in all of the Mn–Mn pairs at 2.85 Å and in none at 4.03 Å. The spins form alternating (100) layers, 2.0 Å apart.", "This is the lowest state found from 24 collinear starts. The list's distances and energies, per Mn, are from rougher runs with fewer k-points, on one structure close to the final one. With the two compared states relaxed and with the full k-points, this state lies 177 meV per Mn below parallel spins. The list leaves out further states, from +26 up."]}}